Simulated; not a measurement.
{"formula": "C10H7Br2NO2", "space_group": "P-1", "property": "relaxed structure and formation energy", "method": {"name": "r²SCAN+rVV10", "program": "dft", "known_error": "On molecular and organic crystals with hydrogen in our tests, none with a Hubbard U, it put 14 formation energies 0.1 eV per atom below their measured enthalpies, and made volumes 5% too small, on average. Its competing phases and elements may have used any of our builds. Put on one zero, their energies agreed within 0.13 meV per atom in nine of ten, but about one magnetic run in fifty ended in another state."}, "notes": ["The hull is built from a list of measured and predicted phases of these elements, in the same method. Most of those were relaxed by a learned potential and then loosely by DFT, which in a few left the potential's cell as it was.", "The formation energy leaves out zero-point energy, which matters with so much hydrogen, and in our tests those of compounds rich in N–H bonds lay 0.06 to 0.19 eV per atom below their measured enthalpies.", "The cohesive energy is relative to free atoms, and not to free molecules.", "An organic compound can lie far above the hull and still keep, since its bonds change only over high barriers.", "The groups are judged by their atoms' distances, and leave out bonds to metals.", "A label such as C1 counts that element's sites, in the structure's order.", "The formation energy is relative to graphite, H₂ molecules, O₂ molecules, N₂ molecules and solid Br₂.", "Our list of phases has no other structure of this formula, so none was compared.", "In a crystal of molecules, the gap in r²SCAN+rVV10 was typically 35 to 45% narrower than by G₀W₀ in our tests."], "values": {"formation_energy_eV_per_atom": -0.172, "energy_above_hull_meV_per_atom": 273, "cohesive_energy_eV_per_atom": 5.03, "band_gap_eV": 3.34, "gap_is_direct": true, "least_direct_gap_eV": 3.34, "density_g_per_cm3": 2.19, "volume_Å3_per_atom": 11.5, "magnetic_order": "none", "covalent_groups_of_non_metals_per_formula_unit": {"C10H7Br2NO2": 1}, "dimensions_of_bonding": 0, "is_polar": false, "nearest_neighbours_Å": {"H–N": 1.02, "C–H": 1.08, "C–O": 1.23, "C–N": 1.35, "C–C": 1.38, "C–Br": 1.89}, "neighbours": {"C1": "1 N at 1.38 Å and 2 C at 1.39 and 1.42 Å", "C2 and C10": "1 H at 1.08 Å and 2 C at 1.38 to 1.39 Å (C–C–C 117 to 119°)", "C3 and C6": "3 C at 1.38 to 1.44 Å", "C4": "1 H at 1.08 Å, 1 N at 1.35 Å and 1 C at 1.38 Å (N–C–C 110°)", "C5 and C9": "2 C at 1.38 to 1.40 Å (121° apart) and 1 Br at 1.89 to 1.90 Å", "C7": "2 O at 1.23 and 1.34 Å and 1 C at 1.44 Å", "C8": "3 H at 1.09 Å and 1 O at 1.44 Å", "H1, H2, H3, H5, H6 and H7": "1 C at 1.08 to 1.09 Å", "H4": "1 N at 1.02 Å, facing 1 O at 1.80 Å (N–H···O 156°)", "O1": "2 C at 1.34 and 1.44 Å (115° apart)", "O2": "1 C at 1.23 Å", "N": "1 H at 1.02 Å and 2 C at 1.35 and 1.38 Å (C–N–C 110°)", "Br1 and Br2": "1 C at 1.89 to 1.90 Å"}, "lowest_mixture_of_other_formulas": [{"formula": "C", "share_of_atoms": 0.432}, {"formula": "NH4Br", "space_group": "P-43m", "share_of_atoms": 0.273, "formation_energy_eV_per_atom": -0.6, "structure_is_from": "the Materials Project"}, {"formula": "(H3O)Br", "space_group": "R3m", "share_of_atoms": 0.227, "formation_energy_eV_per_atom": -0.827, "structure_is_from": "the Materials Project"}, {"formula": "CO2", "space_group": "Pa-3", "share_of_atoms": 0.068, "formation_energy_eV_per_atom": -1.384, "structure_is_from": "the Materials Project"}], "energy_above_that_mixture_meV_per_atom": 273}, "measured": ["Measured at 120 K: a = 7.128 Å, b = 7.361 Å, c = 10.924 Å, α = 90.49°, β = 98.61° and γ = 112.46° (Parsons et al., Organic & biomolecular chemistry, 2011; COD 7151942). The relaxed volume is 3.2% smaller. In the measured cell, the relaxed fractional coordinates put every atom but H within 0.07 Å of its measured place, and every H within 0.20 Å. A measured place of H is often rough, above all where it was found with X-rays, which hardly see H and put it too near the atom that it is bonded to.", "Measured: volume 11.87 Å³/atom (120 K, diffraction)."], "structure": {"cell": {"a": 7.059, "b": 7.234, "c": 10.875, "alpha": 89.67, "beta": 98.34, "gamma": 112.78}, "sites": [["C", "2i", 0.0472, 0.242, 0.4842], ["C", "2i", 0.0594, 0.1883, 0.3642], ["C", "2i", 0.0899, 0.6891, 0.3525], ["C", "2i", 0.1136, 0.3329, 0.6864], ["C", "2i", 0.1154, 0.852, 0.7247], ["C", "2i", 0.1354, 0.7476, 0.4827], ["C", "2i", 0.2278, 0.6512, 0.2797], ["C", "2i", 0.2812, 0.5698, 0.0823], ["C", "2i", 0.2964, 0.8386, 0.6944], ["C", "2i", 0.309, 0.7889, 0.5739], ["H", "2i", 0.198, 0.1773, 0.3394], ["H", "2i", 0.2065, 0.3765, 0.7774], ["H", "2i", 0.189, 0.5272, 0.9902], ["H", "2i", 0.3421, 0.2975, 0.5986], ["H", "2i", 0.3278, 0.45, 0.1177], ["H", "2i", 0.4182, 0.7077, 0.0804], ["H", "2i", 0.4493, 0.7793, 0.5517], ["O", "2i", 0.1469, 0.6037, 0.1592], ["O", "2i", 0.4014, 0.6591, 0.3221], ["N", "2i", 0.1945, 0.2924, 0.5896], ["Br", "2i", 0.1042, 0.9287, 0.889], ["Br", "2i", 0.4697, 0.1185, 0.1822]], "relaxed_in": "r²SCAN+rVV10", "before_relaxation": {"source": "a measured one from the Crystallography Open Database", "space_group": "P-1", "cell": {"a": 7.128, "b": 7.361, "c": 10.924, "alpha": 90.49, "beta": 98.61, "gamma": 112.46}, "sites": [["C", "2i", 0.0427, 0.242, 0.4861], ["C", "2i", 0.0561, 0.1856, 0.3666], ["C", "2i", 0.0929, 0.6847, 0.3527], ["C", "2i", 0.1081, 0.3369, 0.6881], ["C", "2i", 0.1172, 0.856, 0.7229], ["C", "2i", 0.1373, 0.7454, 0.4833], ["C", "2i", 0.2321, 0.6473, 0.2812], ["C", "2i", 0.2825, 0.563, 0.083], ["C", "2i", 0.2977, 0.8409, 0.6944], ["C", "2i", 0.3104, 0.7884, 0.5754], ["H", "2i", 0.178, 0.1761, 0.3475], ["H", "2i", 0.179, 0.376, 0.7708], ["H", "2i", 0.2088, 0.5255, 0.9976], ["H", "2i", 0.3151, 0.2983, 0.5974], ["H", "2i", 0.3226, 0.4565, 0.1144], ["H", "2i", 0.4058, 0.6836, 0.0846], ["H", "2i", 0.4334, 0.7817, 0.5564], ["O", "2i", 0.1495, 0.5974, 0.1606], ["O", "2i", 0.4028, 0.6568, 0.3242], ["N", "2i", 0.189, 0.2939, 0.5924], ["Br", "2i", 0.1063, 0.936, 0.886], ["Br", "2i", 0.4713, 0.1125, 0.1809]]}}, "notes_on_the_results": {"notes": ["DFT reaches this structure both by itself and after a learned potential has taken the relaxation's first steps. No distortion of lower symmetry was looked for, except any that an order of spins or orbitals brings, so the crystal may be unstable against one.", "The strongest bonds, judged by their lengths, form separate C₁₀H₇O₂NBr₂ groups, and the shortest contact between those is H–O at 1.80 Å. Between atoms other than H it is O–N at 2.76 Å.", "No moments survive from a start with parallel spins.", "The band gap is direct, at the zone-boundary point k = (0.5, −0.5, 0). The conduction bands are as low at the zone-boundary point k = (0, 0, 0.5), to within 0.01 eV. Here k is in the reciprocal axes of the conventional cell."]}, "run_times": {"relaxation_and_ground_state": ["The learned potential PET-MAD, first guess at the structure, which DFT may not use (44 atoms): 33 s on 4 vCPUs (AMD EPYC).", "r²SCAN+rVV10 single point, 2 runs (44 atoms, spin-polarised): 12 s (18 k-points) and 23 s (24 k-points) on 16 vCPUs.", "r²SCAN+rVV10 relaxation, 5 runs (44 atoms): from 12 s (24 k-points, 2 steps) to 35 s (18 k-points, 13 steps) on 16 vCPUs (AMD EPYC), summing to 1.7 min.", "r²SCAN+rVV10 single point with band energies, 3 runs (44 atoms, 24 k-points): from 12 s (bands at 30 k-points) to 17 s (bands at 87 k-points) on 16 vCPUs (AMD EPYC), summing to 43 s.", "Together these used 50 vCPU-minutes."]}}